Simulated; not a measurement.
{"formula": "Mg3Fe2Ga", "space_group": "Fd-3m", "property": "magnetic ground state among collinear orders", "method": {"name": "r²SCAN", "program": "dft", "known_error": "On metals of V to Ni other than oxides and halides in our tests, it told rightly whether a magnet has a net moment or is an antiferromagnet in 82 of 96, made strong magnets' net moments 14% too large on average, and gave moments to 13 of 22 that have no magnetic order. Its competing phases and elements may have used any of our builds. Put on one zero, their energies agreed within 0.13 meV per atom in nine of ten, but about one magnetic run in fifty ended in another state."}, "notes": ["The moments are spins alone, and a site's is that within a sphere whose radius is about 0.4 of its atom's shortest bond.", "r²SCAN puts the magnetic metals Cr, Fe and Co too low in energy beside many of their compounds, so one that has been made can seem unstable, most of all where that element is among its competing phases.", "Plain r²SCAN's moments in the antiferromagnetic metals that we tested were about right where the measured ones are large, but 1 to 2 μB too high where those are about 2 μB or less. Plain r²SCAN also gives moments, small or large, to many metals that have no magnetic order."], "caution": "Some of these results are doubtful; see the notes after them.", "structure": {"origin_choice": 2, "cell": {"a": 11.845}, "sites": [["Mg", "48f", 0.431, 0.125, 0.125], ["Fe", "32e", 0.1985, 0.1985, 0.1985], ["Ga", "16c", 0, 0, 0]], "relaxed_in": "r²SCAN", "starting_structure": "a guess, made by putting other elements into another crystal's structure, and relaxing or resizing it with learned potentials"}, "values": {"magnetic_order": "antiferromagnetic", "kind_of_order_is_decided_in_this_method": true, "net_moment_μB_per_formula_unit": 0.0, "site_moments_μB": {"Fe": [2.73, -2.73, 2.7, -2.7], "Ga": [0.08, -0.08, 0.0]}, "list_of_orders": [{"order": "the ground state's order (spins opposed in none of the Fe–Fe pairs at 2.46 Å and 3/4 at 4.36 Å)", "energy_meV_per_magnetic_atom": -11.5}, {"order": "spins opposed in none of the Fe–Fe pairs at 2.46 Å and all at 4.36 Å", "energy_meV_per_magnetic_atom": -0.4}, {"order": "parallel spins", "energy_meV_per_magnetic_atom": 0}, {"order": "spins opposed in none of the Fe–Fe pairs at 2.46 Å and 1/4 at 4.36 Å", "energy_meV_per_magnetic_atom": 1.9}]}, "ground_state": {"method": "r²SCAN", "program": "dft", "energy_above_hull_meV_per_atom": 43}, "notes_on_the_results": {"notes": ["By their coarse meshes of k-points, the list's energies can be several meV off.", "Spins are parallel out to 2.46 Å, and opposed in 3/4 of the Fe–Fe pairs at 4.36 Å and in 3/4 at 5.01 Å.", "This is the lowest state found from 21 collinear starts. The list's distances and energies, per Fe, are from rougher runs with fewer k-points, on the structure relaxed from parallel spins. With the two compared states relaxed and with the full k-points, this state lies 14.6 meV per Fe below parallel spins. The list leaves out further states, from +99 up.", "In its magnetic order, a distortion strains the crystal by up to 0.7% and shifts atoms by up to 0.02 Å, which is averaged out in the structure that is given."]}}